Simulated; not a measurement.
{"formula": "Sr2SiSe4", "space_group": "P2_1/m", "property": "electric field gradients and quadrupole couplings", "method": {"name": "r²SCAN+rVV10", "program": "dft", "known_error": "In our tests on 74 crystals, 83 quadrupole couplings of various elements lay typically 10% from the measured ones, and within 25% four times in five, though small ones can be far off."}, "notes": ["The gradients are for atoms at rest. Vzz is the tensor's principal value of largest size. A coupling is the size of eQVzz/h, for the isotope's tabulated quadrupole moment Q (Stone, IAEA, INDC(NDS)-0833, 2021). A site's number counts its element's sites in the structure's order.", "The remaining notes are on the crystal's structure and ground state.", "The gap in r²SCAN+rVV10 is typically 20 to 30% too narrow, by our tests."], "structure": {"cell": {"a": 6.883, "b": 6.933, "c": 8.482, "beta": 108.1}, "sites": [["Sr", "2e", 0.2237, 0.25, 0.0531], ["Sr", "2e", 0.2669, 0.25, 0.5685], ["Si", "2e", 0.7793, 0.25, 0.2009], ["Se", "2e", 0.5873, 0.25, 0.3757], ["Se", "2e", 0.6071, 0.25, 0.9261], ["Se", "4f", 0.003, 0.0035, 0.7389]], "relaxed_in": "r²SCAN+rVV10", "starting_structure": "a calculated one from the Alexandria database"}, "values": {"sites": {"Sr1": {"Vzz_1e21_V_per_m2": -3.77, "asymmetry": 0.68, "Vzz_axis": "at 29° to its shortest bond (to Se)", "isotope": "87Sr", "quadrupole_coupling_size_MHz": 27.8, "highest_NQR_line_MHz": 4.46}, "Sr2": {"Vzz_1e21_V_per_m2": -2.21, "asymmetry": 0.61, "Vzz_axis": "at 29° to its shortest bond (to Se)", "isotope": "87Sr", "quadrupole_coupling_size_MHz": 16.3, "highest_NQR_line_MHz": 2.63}, "Si": {"Vzz_1e21_V_per_m2": 0.55, "asymmetry": 0.36}, "Se1": {"Vzz_1e21_V_per_m2": 25.7, "asymmetry": 0.24}, "Se2": {"Vzz_1e21_V_per_m2": 26.7, "asymmetry": 0.08}, "Se3": {"Vzz_1e21_V_per_m2": 23.6, "asymmetry": 0.04}}}, "ground_state": {"method": "r²SCAN+rVV10", "program": "dft", "energy_above_hull_meV_per_atom": 0, "magnetic_order": "none"}, "run_times": {"this_property": ["r²SCAN+rVV10 single point with electric field gradients (14 atoms, 96 k-points): 12 s on 16 vCPUs (AMD EPYC)."]}}